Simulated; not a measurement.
{"formula": "Tl2CuF4", "space_group": "I4/mmm", "property": "orbital make-up of the electronic states", "method": {"name": "r²SCAN+U (U = 3 eV on Cu), with Löwdin's projections of the states", "program": "our DFT code", "known_error": "In our tests on eleven compounds of Cr to Ni, VASP's U, which acts on other orbitals than our DFT code's, gave the d states 1 to 9 points more of the valence edge, in one made the lowest empty state another band's, and moved the d states' centre up by up to 0.4 eV and the anion's p down by up to 0.6 in the five where those were compared, while another choice of orbitals often changes a share by 10 to 60% of itself."}, "notes": ["Our DFT code projects the states on free atoms' orbitals, made orthogonal by Löwdin's method, and our own script averages over energy, so counts and shares are approximate.", "A shell's centre is the mean energy of the middle 80% of its filled states, over all its element's atoms, and its marks are the means around their 10% and 90% points. Its count includes its share of the bonds, so a formally empty shell has one too.", "What a shell has below the lowest energy that is counted, as in the 2s bands of N, O and F, is left out, so its count can be short.", "Energies are from the valence-band top, and states are counted down to −12 eV, or −17 for Tl 6s. A shell may have gaps between its marks, so its centre is a mean and needn't be a level. Weight in a distant band can pull a mark far out, and the centre too.", "The U lowers the filled states of the shell that it acts on and raises the empty ones, so these figures depend on its size.", "The shares of the highest filled and the lowest empty state are means over any states that are degenerate with them. Those within 0.3 eV can differ, since a flatter band nearby can outweigh that state.", "The rest of the states lies in shells that aren't named, such as most elements' outer s, or in no orbital, as between the atoms. Most metals' empty p shells aren't projected on, so their neighbours' counts and shares take in part of that weight.", "These states are calculated without spin–orbit coupling, which would split Tl 6p.", "The remaining notes are on the crystal's structure and ground state.", "In our tests on five chlorides and bromides, the gap in r²SCAN with a U was up to 1.5 eV too narrow. We have tested no fluoride, whose gap may be several eV too narrow.", "r²SCAN+U can choose the wrong magnetic order, or give one to a crystal that really has none.", "Where Cu is beyond divalent, the gap and the moments can be false: r²SCAN with a U gave both to LaCuO₃, whose films are paramagnetic metals (Wang et al., arXiv:2504.07369, 2025)."], "caution": "The crystal's structure or ground state is in some doubt; see the notes after the results.", "values": {"filled_shells": {"Tl 6s": {"electrons_per_atom": 1.8, "centre_eV": -2.73, "lower_mark_eV": -5.4, "upper_mark_eV": -0.9}, "Tl 6p": {"electrons_per_atom": 0.5, "centre_eV": -3.57, "lower_mark_eV": -5.3, "upper_mark_eV": -1.6}, "Cu 3d": {"electrons_per_atom": 9.1, "centre_eV": -3.39, "lower_mark_eV": -5.7, "upper_mark_eV": -1.3}, "F 2p": {"electrons_per_atom": 5.7, "centre_eV": -3.32, "lower_mark_eV": -5.3, "upper_mark_eV": -1.6}}, "shares_within_0.3_eV_of_the_valence_band_top_percent": {"Cu 3d": 53, "F 2p": 46, "the rest": 1}, "shares_within_0.3_eV_of_the_conduction_band_bottom_percent": {"Cu 3d": 76, "F 2p": 17, "Tl 6p": 2, "Tl 6s": 1, "the rest": 4}, "shares_of_the_highest_filled_state_percent": {"Cu 3d": 52, "F 2p": 48, "the rest": 1}, "shares_of_the_lowest_empty_state_percent": {"Cu 3d": 71, "F 2p": 15, "Tl 6p": 8, "the rest": 6}}, "structure": {"cell": {"a": 4.182, "c": 13.538}, "sites": [["Tl", "4e", 0, 0, 0.3567], ["Cu", "2a", 0, 0, 0], ["F", "4c", 0, 0.5, 0], ["F", "4e", 0, 0, 0.1394]], "relaxed_in": "r²SCAN+U (U = 3 eV on Cu)", "starting_structure": "a calculated one from the Materials Project"}, "ground_state": {"method": "r²SCAN+U", "program": "our DFT code", "energy_above_hull_meV_per_atom": 7, "magnetic_order": "antiferromagnetic"}, "notes_on_the_results": {"notes": ["The remaining notes are on the crystal's structure and ground state.", "The crystal lies 7 meV per atom above another structure of this formula, one from our own calculations in space group Cmce.", "The electrons with a U may settle in several states, and this is the lowest that a search found in this cell."]}, "run_times": {"this_property": ["Our DFT code, r²SCAN+U single point with density of states (14 atoms, 5×5×5 k-mesh, 10×10×10 k-mesh for the density of states, spin-polarised): 23 s on 16 vCPUs (AMD EPYC)."]}}